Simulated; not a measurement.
{"formula": "As2Se2S", "space_group": "R3m", "property": "Seebeck coefficient against doping and temperature", "of": {"carriers": "electrons"}, "method": {"name": "Boltzmann equation at a constant relaxation time, on HSE06's bands with spin–orbit coupling, as our own script fitted them to its levels and r²SCAN's", "program": "The DFT code and BoltzTraP2 26.3.1", "known_error": "In our tests on 16 doped crystals with gaps under 1 eV in r²SCAN, it missed 66 measured coefficients by 20 μV/K in the median, and nine in ten by under 70. Our checks add no k-points between the lines that a note describes, so a value can occasionally be off by several times what they show, above all where many bands cross near an edge, as in a supercell."}, "notes": ["Each mass is that of one parabolic band with as many electrons and the same conductivity or Seebeck coefficient. Those are of the electrons alone, and count the undoped crystal's own among them.", "The values without an axis are for grains of all orientations side by side.", "While one sign of carrier conducts, the coefficient depends on how the relaxation time changes with energy, and not on its length. The second set of values has scattering in proportion to the density of states, which in doped crystals missed measurements by more, nearly always falling short, and sometimes had the wrong sign.", "Doping only moves the Fermi level in the static crystal's bands, which is crude at 10²¹ per cm³. Phonon drag and polarons are left out, and whether the crystal can be so doped or so heated isn't calculated."], "caution": "Some of these results are doubtful; see the notes after them.", "structure": {"cell": {"a": 3.719, "c": 27.732}, "sites": [["As", "3a", 0, 0, 0], ["As", "3a", 0, 0, 0.2053], ["Se", "3a", 0, 0, 0.3865], ["Se", "3a", 0, 0, 0.602], ["S", "3a", 0, 0, 0.8248]], "relaxed_in": "r²SCAN+rVV10", "starting_structure": "a calculated one from the Open Quantum Materials Database"}, "values": {"net_doping_per_cm3": [1e+18, 1e+19, 1e+20, 1e+21], "seebeck_coefficient_microvolt_per_K": {"300 K": [-377, -207, -108, -64], "600 K": [-537, -345, -182, -104], "900 K": [-542, -434, -255, -136]}, "seebeck_coefficient_with_scattering_by_density_of_states_microvolt_per_K": {"300 K": [-286, -103, -29, -12], "600 K": [-406, -215, -76, -25], "900 K": [-472, -296, -129, -43]}, "seebeck_coefficient_by_axis_microvolt_per_K": {"a": {"300 K": [-376, -206, -107, -61], "600 K": [-534, -342, -179, -100], "900 K": [-554, -429, -250, -131]}, "c": {"300 K": [-390, -233, -127, -87], "600 K": [-581, -390, -222, -135], "900 K": [-421, -491, -311, -168]}}, "conductivity_over_relaxation_time_1e18_per_ohm_m_s": {"300 K": [0.11, 1.0, 8.5, 57], "600 K": [0.085, 0.84, 7.5, 58], "900 K": [0.085, 0.72, 6.8, 58]}, "conductivity_over_relaxation_time_by_axis_1e18_per_ohm_m_s": {"a": {"300 K": [0.16, 1.5, 12, 76], "600 K": [0.12, 1.2, 10, 77], "900 K": [0.12, 0.99, 9.3, 76]}, "c": {"300 K": [0.016, 0.15, 1.7, 19], "600 K": [0.016, 0.16, 1.6, 21], "900 K": [0.023, 0.17, 1.8, 22]}}, "undoped_seebeck_coefficient_microvolt_per_K": {"600 K": -243, "900 K": -172}, "undoped_seebeck_coefficient_with_scattering_by_density_of_states_microvolt_per_K": {"600 K": -744, "900 K": -482}, "undoped_seebeck_coefficient_by_axis_microvolt_per_K": {"a": {"600 K": -382, "900 K": -252}, "c": {"600 K": 537, "900 K": 272}}, "undoped_conductivity_over_relaxation_time_1e18_per_ohm_m_s": {"600 K": 0.00085, "900 K": 0.039}, "undoped_conductivity_over_relaxation_time_by_axis_1e18_per_ohm_m_s": {"a": {"600 K": 0.0011, "900 K": 0.05}, "c": {"600 K": 0.00038, "900 K": 0.018}}, "undoped_carriers_of_each_sign_per_cm3": {"600 K": 6500000000000000.0, "900 K": 3.5e+17}, "fermi_level_above_the_conduction_band_bottom_eV": {"300 K": [-0.04, 0.03, 0.13, 0.37], "600 K": [-0.17, -0.04, 0.1, 0.35], "900 K": [-0.32, -0.15, 0.05, 0.33]}, "conductivity_mass_in_electron_masses": {"300 K": [0.26, 0.28, 0.33, 0.49], "600 K": [0.33, 0.34, 0.38, 0.48], "900 K": [0.39, 0.39, 0.42, 0.49]}, "seebeck_mass_in_electron_masses": {"300 K": [0.4, 0.47, 0.85, 2.2], "600 K": [0.7, 0.73, 0.88, 1.9], "900 K": [0.97, 0.99, 1.1, 1.8]}, "highest_power_factor_over_relaxation_time_1e10_W_per_m_K2_s": {"300 K": 23, "600 K": 63, "900 K": 110}, "doping_at_that_power_factor_per_cm3": {"300 K": 1e+21, "600 K": 1e+21, "900 K": 1e+21}, "seebeck_coefficient_at_that_power_factor_microvolt_per_K": {"300 K": -64, "600 K": -104, "900 K": -136}, "with_a_coefficient_of_at_least_100_microvolt_per_K": {"highest_power_factor_over_relaxation_time_1e10_W_per_m_K2_s": {"300 K": 10}, "doping_at_that_power_factor_per_cm3": {"300 K": 1e+20}, "seebeck_coefficient_at_that_power_factor_microvolt_per_K": {"300 K": -110}}, "gap_of_these_bands_eV": 0.97}, "ground_state": {"method": "r²SCAN+rVV10", "program": "dft", "energy_above_hull_meV_per_atom": 79, "magnetic_order": "none"}, "notes_on_the_results": {"notes": ["The bands are r²SCAN's, corrected by a fit to HSE06's own levels at 56 k-points. Near the edges the fit misses a point that is left out of it by about 6 meV, on average.", "The bands have a gap of 0.97 eV, against a gap of 0.72 eV in r²SCAN with spin–orbit coupling.", "Within 0.3 eV of their bottom, the conduction bands have minima at Γ (one valley) and at a point near k = (0, 0.09, 1.16) (6 valleys, 0.10 eV higher). Here k is in the reciprocal axes of the conventional cell. Valleys with a barrier of under 15 meV between them count as one. Where two bands cross, the interpolation can make the crossing look like a valley.", "The sums count the calculated bands' states within 1.2 eV of the band edges, with BoltzTraP2's limit on the Fermi function's argument (fd._FD_XMAX) set to 60. For the second set, our script finds the mean squared velocity at each energy in bins of 0.005 meV, on up to eight randomly shifted k-meshes.", "BoltzTraP2 interpolated the bands from 1,118 k-points that symmetry leaves distinct, and misses further points near the edges by about 1 meV. The crystal's lattice planes lie up to 9.2 Å apart, so each k-point near a band edge was put on a line of 12 across the zone, at right angles to those planes. As a check, the sums were repeated with lines of half as many, and with a Fourier series that is smoother from one line to the next, each time with other random shifts. That changes the given tables of Seebeck coefficients and conductivities by 2% or less, with a coefficient's size taken as at least 86 μV/K and at most 500.", "The undoped crystal's own electrons and holes change the coefficient by 10 μV/K or more up to 10¹⁸ per cm³ at 900 K, and the second set's often at heavier doping and lower temperature too. Those values hang on the gap, and on giving electrons and holes the same relaxation time.", "The undoped values hang on the gap, and the coefficient above all on the assumption that electrons and holes have the same relaxation time. At 600 K they hold only for a perfect crystal, since a real one's defects can outnumber so few carriers. At 300 K so few carriers cross the gap that they aren't given.", "The highest power factor is sought among the dopings of 10¹⁷ to 10²¹ per cm³ that give the coefficient the carriers' own sign, and leave the Fermi level within 0.5 eV of the gap. At 300, 600 and 900 K it is still rising at one of those limits. At 300 K its coefficient is under 100 μV/K in size, so the carriers' own conduction of heat would leave a poor thermoelectric.", "The remaining notes are on the crystal's structure and ground state.", "Another structure of this formula, one from our own calculations in space group P1, lies 77 meV per atom below the crystal.", "At its size, the gap in r²SCAN+rVV10 is typically 20 to 40% too narrow, by our tests, and can be under half the real one."]}, "run_times": {"this_property": ["r²SCAN single point, 2 runs (5 atoms): 5 s (100 k-points) and 8 s (432 k-points) on 4 vCPUs (AMD EPYC).", "r²SCAN single point with band energies, 5 runs (5 atoms, 338 k-points): from 8 s (bands at 12 k-points) to 14 s (bands at 127 k-points) on 4 vCPUs (AMD EPYC), summing to 54 s.", "r²SCAN+SOC single point with band energies, 4 runs (5 atoms, 200 k-points): from 21 s (bands at 49 k-points) to 36 s (bands at 131 k-points) on 16 vCPUs (Intel Xeon), summing to 1.7 min.", "r²SCAN+SOC single point with band energies, 3 runs (5 atoms, 200 k-points): from 22 s (bands at 13 k-points) to 24 s (bands at 17 k-points) on 4 vCPUs (Intel Xeon), summing to 70 s.", "Gaussian-process model of a hybrid's correction to the bands, 3 runs: 2 s each on 4 vCPUs (Intel Xeon), summing to 6 s.", "HSE06+SOC single point with band energies, 2 runs (5 atoms, 50 k-points, light settings): 2.2 min (bands at 26 k-points) and 2.3 min (bands at 20 k-points) on 16 vCPUs (Intel Xeon).", "r²SCAN+SOC single point with band energies, 4 runs (5 atoms, 200 k-points): from 42 s (bands at 166 k-points) to 55 s (bands at 165 k-points) on 16 vCPUs (Intel Xeon), summing to 3.2 min.", "BoltzTraP2, band interpolation and Boltzmann transport, 3 runs (5 atoms, 12 bands): from 39 s to 99 s (both of those: 1,118 irreducible k-points) on 4 vCPUs (AMD EPYC), summing to 3.6 min.", "BoltzTraP2, band interpolation and search for valleys (5 atoms, 12 bands, 463 irreducible k-points): 42 s on 4 vCPUs (AMD EPYC).", "Together these used 3.0 vCPU-hours."]}}